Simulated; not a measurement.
{"formula": "Sc2HfPd", "space_group": "P4/mmm", "property": "Bader charges", "method": {"name": "r²SCAN, with Bader's analysis of the density", "program": "our DFT code", "known_error": "In our tests on over 100 crystals, our DFT code's and VASP's mean charges of an element differed by 0.01 e in the median, and by about 0.3 e at most, in perchlorates, where our DFT code's match a calculation with all the electrons."}, "notes": ["A Bader charge is not an oxidation state: in a salt it's usually smaller, and in an alloy it also counts how the atoms share the space.", "Our own script averages the atoms' charges, and gives any maximum of the density on a bond between two like atoms of a non-metal or metalloid to those atoms.", "The values leave out spin–orbit coupling."], "caution": "Some of these results are doubtful; see the notes after them.", "structure": {"cell": {"a": 3.293, "c": 7.534}, "sites": [["Sc", "2g", 0, 0, 0.2844], ["Hf", "1c", 0.5, 0.5, 0], ["Pd", "1d", 0.5, 0.5, 0.5]], "relaxed_in": "r²SCAN", "starting_structure": "a calculated one from the Alexandria database"}, "values": {"mean_charges_e": null}, "ground_state": {"method": "r²SCAN", "program": "our DFT code", "energy_above_hull_meV_per_atom": 96, "magnetic_order": "antiferromagnetic"}, "notes_on_the_results": {"notes": ["A run for this analysis departs from the ground state's: a moment differs by 0.36 μB. So one of the two isn't converged, or they are in different states. For that reason its figures, which follow, don't count as the crystal's values.", "Bader charges, in e, as each element's mean: Sc +1.36, Hf −0.90 and Pd −1.81.", "The atoms' regions have mean volumes, in Å³, of: Sc 12.3, Hf 30.5 and Pd 26.6.", "The remaining notes are on the crystal's structure and ground state.", "Only some starts reach its moments, and DFT often gives such a metal moments that the real one lacks, so this one's may not be real."]}, "run_times": {"this_property": ["Our DFT code, r²SCAN single point with Bader charges, 2 runs (8 atoms, 1,200 k-points, spin-polarised): 30 to 35 s each on 16 vCPUs (AMD EPYC)."]}}